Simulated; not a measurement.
{"formula": "EuRe2O8", "space_group": "P-3m1", "property": "magnetic ordering temperature, exchange couplings and magnons", "method": {"name": "r²SCAN+U (U = 5.4 eV on Eu) linear response, with a classical Monte Carlo", "program": "The DFT code and UppASD 6.0.2", "known_error": "It gave 0.5 to 2.9 times the measured one, and came within a quarter for none."}, "notes": ["These values belong to the calculated collinear order, which may well not be the real one, and another order would have others.", "The spins are turned slightly, with all the electrons free to relax, and the energy is mapped on E = −Σ J e·e over pairs of unit vectors, so a positive J favours parallel spins.", "The magnons are from linear spin-wave theory without anisotropy.", "The Curie–Weiss temperature is much rougher than an ordering temperature, and can have the wrong sign where couplings compete.", "A coupling's neighbours are the number of such pairs that an atom of its first site has, on average.", "With the same couplings, quantum spins S would have mean-field and Curie–Weiss temperatures (S + 1)/S times as large as these classical ones.", "The model leaves out the spins' dipolar energy, which matters where they order at a few kelvin.", "With a U the couplings and magnons may still be too strong. Classical spins order too low, which can hide that in the temperature.", "The values leave out spin–orbit coupling.", "The remaining notes are on the crystal's structure and ground state.", "r²SCAN can make the volume of a compound of divalent Eu 5% too small.", "r²SCAN puts europium's filled 4f states too high, so the real gap may be much wider than r²SCAN's.", "r²SCAN+rVV10 can choose the wrong magnetic order, or give one to a crystal that really has none."], "caution": "The crystal's structure or ground state is in some doubt; see the notes after the results.", "structure": {"cell": {"a": 6.465, "c": 4.835}, "sites": [["Eu", "1a", 0, 0, 0], ["Re", "2d", "1/3", "2/3", 0.3632], ["O", "2d", "1/3", "2/3", 0.7175], ["O", "6i", 0.1852, 0.8148, 0.2553]], "relaxed_in": "r²SCAN+rVV10", "starting_structure": "a calculated one from the Materials Project"}, "values": {"curie_temperature_K": 0.51, "mean_field_temperature_K": 0.66, "curie_weiss_temperature_K": 0.66, "model_keeps_the_order": true, "magnon_bandwidth_meV": 0.074, "spin_wave_stiffness_meV_Å2": 0.31, "exchange_stiffness_pJ_per_m": 0.0, "mean_spins_with_what_they_induce_μB": {"Eu": 7.0}, "chief_couplings": [{"pair": "Eu–Eu", "distance_Å": 4.83, "neighbours": 2, "J_meV": 0.04}, {"pair": "Eu–Eu", "distance_Å": 6.47, "neighbours": 6, "J_meV": 0.01}]}, "ground_state": {"method": "r²SCAN+rVV10", "program": "dft", "energy_above_hull_meV_per_atom": 2, "magnetic_order": "ferromagnetic", "kind_of_order_is_decided_in_this_method": false}, "notes_on_the_results": {"notes": ["Europium's couplings are weak, so they can be sensitive to the PAW data, to the U, and to the orbitals on which that acts, which here are orthogonalised pseudo-atomic ones.", "In this calculation it is an insulator.", "All of one atom's couplings add up to: Eu +0.17 meV. The model fades them out between 7 and 14 Å, and each sum is of the faded ones, though the chief couplings are given whole.", "In the model this order is stable against every small turn, so no spiral, canting or other order lies lower.", "The response is on a k-mesh of 150 points, with a smearing of 0.05 eV.", "The remaining notes are on the crystal's structure and ground state.", "The crystal's relaxation began in space group P-3 with 11 atoms in the primitive cell, and ended within 0.03 Å of the higher symmetry of space group P-3m1.", "The magnetic order is undecided, since the lowest states are too close to rank with confidence."]}, "run_times": {"this_property": ["r²SCAN+U single point (11 atoms, 150 k-points, spin-polarised, light settings): 8 s on 4 vCPUs (Intel Xeon).", "r²SCAN+U single point with exchange couplings (11 atoms, 150 k-points, spin-polarised): 4.0 min on 4 vCPUs (Intel Xeon).", "UppASD, classical Heisenberg Monte Carlo temperature scan with the model's ground state and spin waves (1 spin and 35 couplings per cell, supercells of some thousands of spins): 91 s on 2 vCPUs (AMD EPYC).", "Together these used 20 vCPU-minutes."]}}